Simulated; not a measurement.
{"formula": "NbF5", "space_group": "Pmc2_1", "property": "orbital make-up of the electronic states", "method": {"name": "r²SCAN+rVV10, with Löwdin's projections of the states", "program": "our DFT code", "known_error": "In our tests on 61 crystals, our DFT code and VASP agreed within 0.05 eV on a centre and 1 point on a share nine times in ten, but another choice of orbitals often changes a share by 10 to 60% of itself, and typically moves a centre by 0.1 eV, or by 0.3 for an early metal's d and 0.7 for a metal's p."}, "notes": ["Our DFT code projects the states on free atoms' orbitals, made orthogonal by Löwdin's method, and our own script averages over energy, so counts and shares are approximate.", "A shell's centre is the mean energy of the middle 80% of its filled states, over all its element's atoms, and its marks are the means around their 10% and 90% points. Its count includes its share of the bonds, so a formally empty shell has one too.", "What a shell has below the lowest energy that is counted, as in the 2s bands of N, O and F, is left out, so its count can be short.", "Energies are from the valence-band top, and states are counted down to −12 eV. A shell may have gaps between its marks, so its centre is a mean and needn't be a level. Weight in a distant band can pull a mark far out, and the centre too.", "The shares of the highest filled and the lowest empty state are means over any states that are degenerate with them. Those within 0.3 eV can differ, since a flatter band nearby can outweigh that state.", "The rest of the states lies in shells that aren't named, such as most elements' outer s, or in no orbital, as between the atoms. Most metals' empty p shells aren't projected on, so their neighbours' counts and shares take in part of that weight.", "The remaining notes are on the crystal's structure and ground state.", "The gap of a halide in r²SCAN+rVV10 is typically 25 to 35% too narrow, by our tests."], "values": {"filled_shells": {"Nb 4d": {"electrons_per_atom": 2.2, "centre_eV": -2.83, "lower_mark_eV": -3.9, "upper_mark_eV": -1.9}, "F 2p": {"electrons_per_atom": 5.4, "centre_eV": -1.38, "lower_mark_eV": -3.2, "upper_mark_eV": -0.3}}, "shares_within_0.3_eV_of_the_valence_band_top_percent": {"F 2p": 99, "Nb 4d": 1, "the rest": 1}, "shares_within_0.3_eV_of_the_conduction_band_bottom_percent": {"Nb 4d": 75, "F 2p": 21, "the rest": 4}, "shares_of_the_highest_filled_state_percent": {"F 2p": 99, "Nb 4d": 1}, "shares_of_the_lowest_empty_state_percent": {"Nb 4d": 76, "F 2p": 20, "the rest": 4}}, "structure": {"cell": {"a": 5.75, "b": 7.323, "c": 9.276}, "sites": [["Nb", "2a", 0, 0.0622, 0], ["Nb", "2b", 0.5, 0.4002, 0.1064], ["F", "2a", 0, 0.0842, 0.6638], ["F", "2a", 0, 0.2871, 0.9076], ["F", "2b", 0.5, 0.3048, 0.9202], ["F", "2b", 0.5, 0.368, 0.3044], ["F", "4c", 0.242, 0.0512, 0.4086], ["F", "4c", 0.2449, 0.2002, 0.1252], ["F", "4c", 0.2646, 0.4322, 0.591]], "relaxed_in": "r²SCAN+rVV10", "starting_structure": "a guess, made by putting other elements into another crystal's structure, and relaxing or resizing it with learned potentials"}, "ground_state": {"method": "r²SCAN+rVV10", "program": "our DFT code", "energy_above_hull_meV_per_atom": 28, "magnetic_order": "none"}, "notes_on_the_results": {"notes": ["The remaining notes are on the crystal's structure and ground state.", "The crystal's relaxation began in space group P2_1 with 24 atoms in the primitive cell, and ended within 0.03 Å of the higher symmetry of space group Pmc2_1.", "The crystal lies 28 meV per atom above another structure of this formula, one from the Materials Project in space group C2/m."]}, "run_times": {"this_property": ["Our DFT code, r²SCAN+rVV10 single point with density of states (24 atoms, 60 k-points, 480-point k-mesh for the density of states): 97 s on 16 vCPUs (AMD EPYC)."]}}